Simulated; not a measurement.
{"formula": "CdPtGeO5", "space_group": "C2/c", "property": "point defect", "of": {"defect": "Co on Pt's site"}, "method": {"name": "HSE06 supercell at one k-point, with the atoms held where r²SCAN left them after a search in PBEsol, and corrected for its size", "program": "VASP 6.6.1, with our DFT code for the band gap and the permittivities, and pydefect 0.10.1 for the correction", "known_error": "Twelve levels of V to Ni in five semiconductors, none an oxide or halide, lay 0.2 eV too near the valence band on average and up to 0.75."}, "notes": ["Charges from +1 to −3 were calculated, in a supercell of 80 atoms whose images lie 10.1 Å apart. There, at one mean-value k-point, away from Γ, VASP relaxed 25 defect structures with PBEsol, and then, with r²SCAN, the best at each charge that the defect held. A relaxation stops, often at its first step in the second functional, once it is predicted to gain under 4 meV more in the first or 8 meV in the second, and that gain is counted. One that runs out of steps may have up to 50 meV left. The size correction (after Kumagai and Oba) uses a static permittivity of 9.5 to 16.1 by axis.", "VASP then ran HSE06 on three of the defect's structures and on the perfect cell, with the atoms held. Those are the states that were stable in r²SCAN or might become so, with any other spin that lay lowest in PBEsol but that neither of the two could hold, and the hybrid hasn't tested any other charge. The valence-band top is the perfect cell's highest level, moved by r²SCAN's step from its k-point to the true top, and the gap of 2.4 eV is HSE06's by our DFT code. These values leave out spin–orbit coupling, which widens the ground state's gap by 0.07 eV.", "Where Co has a partly filled d or f shell, its levels are less sure, since its structures and spins come from semilocal functionals, and a hybrid too can misplace such a shell.", "Only the nearest neighbours are listed, so longer bonds may be left out.", "The remaining notes are on the crystal's structure and ground state.", "The gap of an oxide of Zn, Cd, In or tetravalent Sn in r²SCAN is often half the real one."], "caution": "Some of these results are doubtful; see the notes after them.", "values": {"host_band_gap_eV": 2.36, "stable_charges": [0, -1, -2], "transition_levels": [{"charges": "0/-1", "above_valence_band_eV": 0.32, "below_conduction_band_eV": 2.04}, {"charges": "-1/-2", "above_valence_band_eV": 1.68, "below_conduction_band_eV": 0.68}]}, "structure": {"cell": {"a": 6.69, "b": 8.858, "c": 7.206, "beta": 114.86}, "sites": [["Cd", "4e", 0, 0.3355, 0.25], ["Pt", "4a", 0, 0, 0], ["Ge", "4e", 0, 0.6848, 0.25], ["O", "4e", 0, 0.0933, 0.25], ["O", "8f", 0.1149, 0.2054, 0.6159], ["O", "8f", 0.1835, 0.4458, 0.9252]], "relaxed_in": "r²SCAN", "starting_structure": "a calculated one from the Alexandria database"}, "ground_state": {"method": "r²SCAN", "program": "our DFT code", "energy_above_hull_meV_per_atom": 38, "magnetic_order": "none"}, "notes_on_the_results": {"notes": ["As the Fermi level rises through the gap, the defect's charge goes from 0 to −1, then −2. (0/−1) lies 0.32 eV above the valence-band top and 2.04 eV below the conduction-band bottom. (−1/−2) lies 1.68 eV above the valence-band top and 0.68 eV below the conduction-band bottom. No positive state was found to be stable in the gap.", "Counting from the valence-band top, the study from r²SCAN's energies, in the same gap, has (0/−1) at 1.06 eV; (−1/−2) at 1.98 eV.", "At a charge of −1, with two unpaired electrons and 89% of the atoms' spin on one Co, it has 6 O at 1.81 to 2.11 Å, where Pt had 6 O at 1.98 to 2.01 Å. At a charge of −2, with three unpaired electrons and 90% of the atoms' spin on one Co, it has 6 O at 1.87 to 2.12 Å, where Pt had 6 O at 1.98 to 2.01 Å. At a charge of 0, with one unpaired electron and 75% of the atoms' spin on one Co and two O, it has 6 O at 1.84 to 1.94 Å, where Pt had 6 O at 1.98 to 2.01 Å.", "At a charge of −2, HSE06 leaves a force of 1.4 eV/Å, net of any in the perfect cell, on an atom, so that state might gain up to some tenths of an eV by relaxing.", "In r²SCAN another spin lay about as low at a charge of −1. The hybrid may not have been run with that spin, so such a charge may be more stable than it seems here.", "In the study in r²SCAN, the last electron at a charge of −2 is bound hardly more deeply, if at all, than one that traps itself in the perfect crystal, which gains 0.24 eV with its self-interaction avoided. So it may belong or pass to the host, and that charge may not be stable."]}, "run_times": {"this_property": ["Our DFT code, r²SCAN single point (16 atoms, 48 k-points): 11 s on 4 vCPUs (Intel Xeon).", "Our DFT code, HSE06 single point with band energies (16 atoms, 84 k-points, bands at 4 k-points): 83 s on 16 vCPUs (AMD EPYC).", "Our DFT code, r²SCAN single point with band energies (16 atoms, 120 k-points, bands at 4 k-points): 18 s on 4 vCPUs (Intel Xeon).", "Our DFT code, r²SCAN DFPT Γ-point phonons, permittivity and Born charges with their ground state (16 atoms, 144 k-points, further k-points of its own for the field's response): 2.0 min on 16 vCPUs (AMD EPYC).", "pydefect, finite-size charge corrections, 28 runs: 2 to 4 s each on 4 vCPUs, summing to 63 s.", "Its runs, timed or not, include those on the perfect crystal, and the semilocal search for the defect's structures."]}}